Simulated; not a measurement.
{"formula": "K2UTiO6", "space_group": "Fm-3m", "property": "spin–orbit splittings at the band edges", "method": {"name": "r²SCAN with spin–orbit coupling", "program": "dft", "known_error": "In our tests on 11 semiconductors with no atom heavier than tellurium, r²SCAN's split-off energies were typically 5% under the measured ones (in Carrier and Wei, arXiv:cond-mat/0403409), while its gaps are usually too narrow, and its spin splittings have had only one test against measurement (Sakano et al., arXiv:1205.3005)."}, "notes": ["The bands, and so the gap, were made self-consistent with spin–orbit coupling, with no atom moved.", "The crystal has an inversion, which with time reversal keeps every level twofold, so no band's spins are split.", "The remaining notes are on the crystal's structure and ground state.", "Where empty 5f levels set the gap, that in r²SCAN can be far narrower than a hybrid functional's, and we haven't tested it against measurement.", "With spin–orbit coupling a gap in r²SCAN is usually too narrow, so it needn't be nearer the real one than the gap without."], "structure": {"cell": {"a": 8.13}, "sites": [["K", "8c", 0.25, 0.25, 0.25], ["U", "4a", 0, 0, 0], ["Ti", "4b", 0.5, 0.5, 0.5], ["O", "24e", 0.2566, 0, 0]], "relaxed_in": "r²SCAN", "starting_structure": "a calculated one from the Alexandria database"}, "values": {"r²SCAN_gap_without_the_coupling_eV": 2.12, "r²SCAN_gap_with_the_coupling_eV": 1.82, "valence_top_at": "W", "conduction_bottom_at": "L", "valence_split_off_energy_eV": 0.018, "valence_spin_splitting_meV": 0, "valence_spin_splitting_coefficient_α_eV_Å": 0, "conduction_spin_splitting_meV": 0, "conduction_spin_splitting_coefficient_α_eV_Å": 0}, "ground_state": {"method": "r²SCAN", "program": "dft", "energy_above_hull_meV_per_atom": 20, "magnetic_order": "none"}, "notes_on_the_results": {"notes": ["Without the coupling, the valence edge at Γ is a threefold level. With it, the edge there is fourfold, counting spins, and a twofold level lies 18 meV lower, which is the split-off energy.", "Without the coupling, the conduction edge isn't a threefold level that lies clear of the other bands, so it gets no split-off energy."]}, "run_times": {"this_property": ["r²SCAN+SOC single point with band energies (10 atoms, 4×4×4 k-mesh, with a search for the band edges over many further k-points): 6 s on 16 vCPUs (AMD EPYC)."]}}